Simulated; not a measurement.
{"formula": "SrAl4S7", "space_group": "Pmn2_1", "property": "infrared spectrum", "method": {"name": "r²SCAN, from the harmonic vibrations at Γ and the Born charges", "program": "dft", "known_error": "In our tests of r²SCAN on 200 measured infrared and Raman lines of 41 crystals, half of the frequencies were within 1.6% and nine in ten within 7%, soft ones worst, but no intensity was compared with a measurement."}, "notes": ["By symmetry, the optical modes are 17A2, seen in Raman spectra alone; and 18A1 + 16B1 + 18B2, seen in both Raman and infrared spectra.", "Only a few kinds of bond are examined in naming a mode's motion, so it may also stretch others.", "The lines are at their harmonic, transverse frequencies. Stability away from Γ wasn't calculated. Intensities are areas, averaged over directions and for a mole of the formula as it's written. A relative one has the largest as 100, and is null where symmetry forbids the line. Brackets give the direction of the field that is absorbed. Only the main shares of the kinetic energy are given.", "The remaining notes are on the crystal's structure and ground state.", "The gap in r²SCAN is typically 20 to 30% too narrow, by our tests."], "caution": "Some of these results are doubtful; see the notes after them.", "structure": {"cell": {"a": 14.989, "b": 6.253, "c": 5.93}, "sites": [["Sr", "2a", 0, 0.1087, 0], ["Al", "4b", 0.1196, 0.662, 0.3215], ["Al", "4b", 0.248, 0.1774, 0.3348], ["S", "2a", 0, 0.8427, 0.4415], ["S", "4b", 0.1164, 0.3177, 0.4188], ["S", "4b", 0.1196, 0.7047, 0.9458], ["S", "4b", 0.248, 0.826, 0.4465]], "relaxed_in": "r²SCAN", "starting_structure": "a calculated one from the Alexandria database"}, "values": {"infrared_active_lines": 52, "strongest_line_cm-1": 421, "its_intensity_km_per_mol": 764, "total_intensity_km_per_mol": 5365, "highest_polar_longitudinal_frequency_cm-1": 552, "lines": [{"frequency_cm-1": 41, "symmetry": "B1 (∥ a)", "relative_intensity": 5, "raman_active": true, "kinetic_energy": "S 45%, Sr 34%, Al 21%"}, {"frequency_cm-1": 44, "symmetry": "A2", "relative_intensity": null, "raman_active": true, "kinetic_energy": "S 56%, Al 26%, Sr 18%"}, {"frequency_cm-1": 45, "symmetry": "B2 (∥ b)", "relative_intensity": 0, "raman_active": true, "kinetic_energy": "Sr 93%"}, {"frequency_cm-1": 49, "symmetry": "A1 (∥ c)", "relative_intensity": 6, "raman_active": true, "kinetic_energy": "Sr 78%"}, {"frequency_cm-1": 63, "symmetry": "A1 (∥ c)", "relative_intensity": 1, "raman_active": true, "kinetic_energy": "Sr 69%, S 22%"}, {"frequency_cm-1": 66, "symmetry": "A2", "relative_intensity": null, "raman_active": true, "kinetic_energy": "Sr 49%, S 38%"}, {"frequency_cm-1": 78, "symmetry": "B2 (∥ b)", "relative_intensity": 7, "raman_active": true, "kinetic_energy": "Sr 61%, S 24%"}, {"frequency_cm-1": 83, "symmetry": "B1 (∥ a)", "relative_intensity": 7, "raman_active": true, "kinetic_energy": "S 43%, Sr 35%, Al 22%"}, {"frequency_cm-1": 105, "symmetry": "A2", "relative_intensity": null, "raman_active": true, "kinetic_energy": "S 72%, Al 19%"}, {"frequency_cm-1": 106, "symmetry": "B2 (∥ b)", "relative_intensity": 0, "raman_active": true, "kinetic_energy": "S 68%, Al 31%"}, {"frequency_cm-1": 111, "symmetry": "A1 (∥ c)", "relative_intensity": 0, "raman_active": true, "kinetic_energy": "S 64%, Al 21%, Sr 15%"}, {"frequency_cm-1": 113, "symmetry": "B2 (∥ b)", "relative_intensity": 0, "raman_active": true, "kinetic_energy": "S 63%, Al 25%"}, {"frequency_cm-1": 115, "symmetry": "A2", "relative_intensity": null, "raman_active": true, "kinetic_energy": "S 56%, Al 28%, Sr 16%"}, {"frequency_cm-1": 120, "symmetry": "B1 (∥ a)", "relative_intensity": 6, "raman_active": true, "kinetic_energy": "S 86%"}, {"frequency_cm-1": 132, "symmetry": "B2 (∥ b)", "relative_intensity": 0, "raman_active": true, "kinetic_energy": "S 92%"}, {"frequency_cm-1": 137, "symmetry": "A1 (∥ c)", "relative_intensity": 0, "raman_active": true, "kinetic_energy": "S 78%"}, {"frequency_cm-1": 141, "symmetry": "A2", "relative_intensity": null, "raman_active": true, "kinetic_energy": "S 75%, Al 20%"}, {"frequency_cm-1": 142, "symmetry": "A1 (∥ c)", "relative_intensity": 7, "raman_active": true, "kinetic_energy": "S 75%, Al 22%"}, {"frequency_cm-1": 144, "symmetry": "B1 (∥ a)", "relative_intensity": 0, "raman_active": true, "kinetic_energy": "S 65%, Al 35%"}, {"frequency_cm-1": 156, "symmetry": "A2", "relative_intensity": null, "raman_active": true, "kinetic_energy": "S 64%, Al 34%"}, {"frequency_cm-1": 159, "symmetry": "A1 (∥ c)", "relative_intensity": 0, "raman_active": true, "kinetic_energy": "S 82%, Al 17%"}, {"frequency_cm-1": 169, "symmetry": "B1 (∥ a)", "relative_intensity": 0, "raman_active": true, "kinetic_energy": "S 90%"}, {"frequency_cm-1": 172, "symmetry": "B2 (∥ b)", "relative_intensity": 8, "raman_active": true, "kinetic_energy": "S 85%"}, {"frequency_cm-1": 174, "symmetry": "A1 (∥ c)", "relative_intensity": 0, "raman_active": true, "kinetic_energy": "S 73%, Al 26%"}, {"frequency_cm-1": 180, "symmetry": "A2", "relative_intensity": null, "raman_active": true, "kinetic_energy": "S 72%, Al 28%"}, {"frequency_cm-1": 183, "symmetry": "B2 (∥ b)", "relative_intensity": 0, "raman_active": true, "kinetic_energy": "S 77%, Al 20%"}, {"frequency_cm-1": 184, "symmetry": "B1 (∥ a)", "relative_intensity": 1, "raman_active": true, "kinetic_energy": "S 58%, Al 42%"}, {"frequency_cm-1": 196, "symmetry": "A2", "relative_intensity": null, "raman_active": true, "kinetic_energy": "S 51%, Al 49%"}, {"frequency_cm-1": 197, "symmetry": "A1 (∥ c)", "relative_intensity": 15, "raman_active": true, "kinetic_energy": "S 68%, Al 32%"}, {"frequency_cm-1": 202, "symmetry": "B2 (∥ b)", "relative_intensity": 17, "raman_active": true, "kinetic_energy": "S 84%, Al 15%"}, {"frequency_cm-1": 205, "symmetry": "A1 (∥ c)", "relative_intensity": 2, "raman_active": true, "kinetic_energy": "S 73%, Al 26%"}, {"frequency_cm-1": 212, "symmetry": "B1 (∥ a)", "relative_intensity": 5, "raman_active": true, "kinetic_energy": "S 66%, Al 34%"}, {"frequency_cm-1": 214, "symmetry": "B2 (∥ b)", "relative_intensity": 1, "raman_active": true, "kinetic_energy": "S 75%, Al 24%"}, {"frequency_cm-1": 218, "symmetry": "B1 (∥ a)", "relative_intensity": 1, "raman_active": true, "kinetic_energy": "S 61%, Al 38%"}, {"frequency_cm-1": 229, "symmetry": "A1 (∥ c)", "relative_intensity": 1, "raman_active": true, "kinetic_energy": "S 66%, Al 34%"}, {"frequency_cm-1": 230, "symmetry": "A2", "relative_intensity": null, "raman_active": true, "kinetic_energy": "S 68%, Al 32%"}, {"frequency_cm-1": 235, "symmetry": "B2 (∥ b)", "relative_intensity": 0, "raman_active": true, "kinetic_energy": "S 55%, Al 45%"}, {"frequency_cm-1": 254, "symmetry": "A2", "relative_intensity": null, "raman_active": true, "kinetic_energy": "S 83%, Al 16%"}, {"frequency_cm-1": 261, "symmetry": "A1 (∥ c)", "relative_intensity": 1, "raman_active": true, "kinetic_energy": "S 82%, Al 18%"}, {"frequency_cm-1": 316, "symmetry": "B2 (∥ b)", "relative_intensity": 0, "raman_active": true, "kinetic_energy": "S 83%, Al 17%"}, {"frequency_cm-1": 317, "symmetry": "B1 (∥ a)", "relative_intensity": 0, "raman_active": true, "kinetic_energy": "S 81%, Al 19%"}, {"frequency_cm-1": 345, "symmetry": "B1 (∥ a)", "relative_intensity": 0, "raman_active": true, "kinetic_energy": "S 89%"}, {"frequency_cm-1": 350, "symmetry": "B2 (∥ b)", "relative_intensity": 2, "raman_active": true, "kinetic_energy": "S 92%"}, {"frequency_cm-1": 353, "symmetry": "A1 (∥ c)", "relative_intensity": 10, "raman_active": true, "kinetic_energy": "S 89%", "motion": "stretches Al–S"}, {"frequency_cm-1": 361, "symmetry": "A2", "relative_intensity": null, "raman_active": true, "kinetic_energy": "S 91%", "motion": "stretches Al–S"}, {"frequency_cm-1": 396, "symmetry": "A2", "relative_intensity": null, "raman_active": true, "kinetic_energy": "S 55%, Al 45%", "motion": "stretches Al–S"}, {"frequency_cm-1": 396, "symmetry": "A1 (∥ c)", "relative_intensity": 91, "raman_active": true, "kinetic_energy": "S 55%, Al 45%", "motion": "stretches Al–S"}, {"frequency_cm-1": 403, "symmetry": "B1 (∥ a)", "relative_intensity": 1, "raman_active": true, "kinetic_energy": "S 50%, Al 50%", "motion": "stretches Al–S"}, {"frequency_cm-1": 403, "symmetry": "B2 (∥ b)", "relative_intensity": 3, "raman_active": true, "kinetic_energy": "Al 59%, S 41%", "motion": "stretches Al–S"}, {"frequency_cm-1": 412, "symmetry": "A2", "relative_intensity": null, "raman_active": true, "kinetic_energy": "Al 52%, S 48%", "motion": "stretches Al–S"}, {"frequency_cm-1": 415, "symmetry": "A1 (∥ c)", "relative_intensity": 41, "raman_active": true, "kinetic_energy": "Al 51%, S 49%", "motion": "stretches Al–S"}, {"frequency_cm-1": 417, "symmetry": "B1 (∥ a)", "relative_intensity": 7, "raman_active": true, "kinetic_energy": "Al 57%, S 43%", "motion": "stretches Al–S"}, {"frequency_cm-1": 421, "symmetry": "B2 (∥ b)", "relative_intensity": 100, "raman_active": true, "kinetic_energy": "Al 56%, S 44%", "motion": "stretches Al–S"}, {"frequency_cm-1": 422, "symmetry": "B1 (∥ a)", "relative_intensity": 39, "raman_active": true, "kinetic_energy": "Al 57%, S 43%", "motion": "stretches Al–S"}, {"frequency_cm-1": 423, "symmetry": "A2", "relative_intensity": null, "raman_active": true, "kinetic_energy": "Al 50%, S 50%", "motion": "stretches Al–S"}, {"frequency_cm-1": 432, "symmetry": "A1 (∥ c)", "relative_intensity": 0, "raman_active": true, "kinetic_energy": "Al 56%, S 44%", "motion": "stretches Al–S"}, {"frequency_cm-1": 433, "symmetry": "B2 (∥ b)", "relative_intensity": 22, "raman_active": true, "kinetic_energy": "Al 52%, S 48%", "motion": "stretches Al–S"}, {"frequency_cm-1": 447, "symmetry": "B1 (∥ a)", "relative_intensity": 60, "raman_active": true, "kinetic_energy": "S 51%, Al 49%", "motion": "stretches Al–S"}, {"frequency_cm-1": 451, "symmetry": "B2 (∥ b)", "relative_intensity": 2, "raman_active": true, "kinetic_energy": "Al 63%, S 37%", "motion": "stretches Al–S"}, {"frequency_cm-1": 454, "symmetry": "A1 (∥ c)", "relative_intensity": 53, "raman_active": true, "kinetic_energy": "Al 57%, S 43%", "motion": "stretches Al–S"}, {"frequency_cm-1": 456, "symmetry": "A2", "relative_intensity": null, "raman_active": true, "kinetic_energy": "Al 59%, S 41%", "motion": "stretches Al–S"}, {"frequency_cm-1": 470, "symmetry": "A1 (∥ c)", "relative_intensity": 1, "raman_active": true, "kinetic_energy": "Al 64%, S 36%", "motion": "stretches Al–S"}, {"frequency_cm-1": 473, "symmetry": "B1 (∥ a)", "relative_intensity": 26, "raman_active": true, "kinetic_energy": "Al 57%, S 43%", "motion": "stretches Al–S"}, {"frequency_cm-1": 478, "symmetry": "B2 (∥ b)", "relative_intensity": 66, "raman_active": true, "kinetic_energy": "Al 65%, S 34%", "motion": "stretches Al–S"}, {"frequency_cm-1": 490, "symmetry": "A2", "relative_intensity": null, "raman_active": true, "kinetic_energy": "Al 52%, S 48%", "motion": "stretches Al–S"}, {"frequency_cm-1": 495, "symmetry": "A2", "relative_intensity": null, "raman_active": true, "kinetic_energy": "Al 67%, S 33%", "motion": "stretches Al–S"}, {"frequency_cm-1": 503, "symmetry": "A1 (∥ c)", "relative_intensity": 3, "raman_active": true, "kinetic_energy": "Al 65%, S 35%", "motion": "stretches Al–S"}, {"frequency_cm-1": 512, "symmetry": "B1 (∥ a)", "relative_intensity": 77, "raman_active": true, "kinetic_energy": "Al 65%, S 35%", "motion": "stretches Al–S"}, {"frequency_cm-1": 552, "symmetry": "B2 (∥ b)", "relative_intensity": 0, "raman_active": true, "kinetic_energy": "Al 63%, S 37%", "motion": "stretches Al–S"}]}, "ground_state": {"method": "r²SCAN", "program": "dft", "energy_above_hull_meV_per_atom": 42, "magnetic_order": "none"}, "notes_on_the_results": {"notes": ["The second strongest line, at 396 cm⁻¹, is 91% as strong as the strongest, so a small error could make them change places.", "The Born charges, as means over directions and each element's atoms, are 2.70 for Sr, 2.52 for Al and −1.83 for S. A line's dipole needn't follow from the mean Born charges, since their principal values run from −2.55 to −1.10 for S."]}, "run_times": {"this_property": ["r²SCAN DFPT Γ-point phonons, permittivity and Born charges with their ground state (24 atoms, 18 k-points, further k-points of its own for the field's response): 56 s on 16 vCPUs (AMD EPYC)."]}}